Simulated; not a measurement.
{"formula": "Co3Al2Si3O12", "space_group": "Ia-3d", "property": "relaxed structure and ground state", "method": {"name": "LAK", "program": "VASP 6.6.1", "in_general": "The crystal is relaxed with density functional theory in VASP, a plane-wave PAW code, using LAK, a meta-GGA functional, with spin. DFT starts from a learned potential's guess (PET-MAD or PET-OMat) where that lies near the starting structure, and from the starting structure too where the guess goes far. A few collinear magnetic orders are tried wherever a moment survives, and the relaxation keeps the starting symmetry unless such an order lowers it. All this is at 0 K, for perfectly ordered crystals, without zero-point energy, spin–orbit coupling, a Hubbard U or long-range dispersion forces. VASP gives the energies, forces and stresses, and our own optimiser moves the atoms and the cell, with the stress corrected for the finite cutoff."}, "values": {"volume_Å3_per_atom": 9.52, "density_g_per_cm3": 4.42, "formation_energy_eV_per_atom": -2.565, "band_gap_eV": 2.49, "least_direct_gap_eV": 2.49, "magnetic_order": "antiferromagnetic", "net_spin_moment_μB_per_formula_unit": 0.0, "largest_atomic_spin_moment_μB": 2.67}, "structure": {"cell": {"a": 11.506}, "sites": [["Co", "24c", 0.125, 0, 0.25], ["Al", "16a", 0, 0, 0], ["Si", "24d", 0.375, 0, 0.25], ["O", "96h", 0.0341, 0.0503, 0.653]], "relaxed_in": "LAK", "starting_structure": "a measured one from the Crystallography Open Database", "before_relaxation": {"space_group": "Ia-3d", "cell": {"a": 11.46}, "sites": [["Co", "24c", 0.125, 0, 0.25], ["Al", "16a", 0, 0, 0], ["Si", "24d", 0.375, 0, 0.25], ["O", "96h", 0.0336, 0.0512, 0.6529]]}}, "measured": ["Measured at an unlisted temperature: a = 11.460 Å (Ross et al., American Mineralogist 81, 61, 1996; COD 9001715). The relaxed volume is 1.2% larger. In the measured cell, the relaxed fractional coordinates put every atom within 0.02 Å of its measured place."], "notes_on_the_results": {"notes": ["Relaxed Co₃Al₂Si₃O₁₂: space group Ia-3d, 80 atoms in the primitive cell, 9.52 Å³ per atom, 4.42 g/cm³", "Neighbours: Co has 8 O (4 at 2.22 and 4 at 2.35 Å). Al has 6 O at 1.89 Å [AlO₆ octahedron]. Si has 4 O at 1.64 Å [SiO₄ tetrahedron, angles 100 to 114°]. O has 1 Si at 1.64 Å, 1 Al at 1.89 Å (Si–O–Al 131°) and 2 Co at 2.22 and 2.35 Å. The shortest Co–Si distance is 2.88 Å, Co–Al 3.22 Å, Al–Si 3.22 Å, Co–Co 3.52 Å and Si–Si 3.52 Å.", "Formation energy: −2.565 eV per atom, from ferromagnetic fcc Co (space group Fm-3m; LAK puts this form 66 meV per atom lower than hcp Co), fcc Al (space group Fm-3m), Si (space group Fd-3m) and O₂ molecules.", "Magnetism: antiferromagnetic, with no net moment. Spins are parallel out to 3.52 Å, and opposed in all of the Co–Co pairs at 5.38 Å and in all at 5.75 Å. The moments within atomic spheres, whose radii are about 0.4 of each atom's shortest bond and so grow with it, are Co ±2.67, O ±0.05 μB. A doubled cell would be over our limit of 80 atoms, so spins that are one cell apart were parallel in every start.", "This is the lowest state found from four collinear starts. On the structure relaxed from parallel spins, rougher runs with fewer k-points give the states these energies in meV per Co, by the share of Co–Co pairs that are opposed: this order (none at 3.52 Å and all at 5.38 Å), −1.9; parallel, 0; half at 3.52 Å and half at 5.38 Å, +1.3; no moments, +2873. With the full k-points, and relaxed only where that promised a gain, this state lies 1.9 meV per Co below parallel spins. Relaxing this order promised next to no gain, so its structure is the one to which the parallel start relaxed. In the list, the state at +2873 is a metal.", "Band gap (LAK): 2.49 eV, direct, at H."]}, "run_times": {"this_calculation": ["The learned potential PET-OMat, first guess at the structure, which DFT may not use (80 atoms): 12 s on 4 vCPUs (Intel Xeon).", "VASP, LAK single point, 4 runs (80 atoms, 2×2×2 k-mesh, light settings): from 20 min to 47 min (spin-polarised) on 4 vCPUs, summing to 2.5 h.", "VASP, LAK single point, 3 runs (80 atoms, spin-polarised): from 19 min (2×2×2 k-mesh, light settings) to 32 min (3×3×3 k-mesh) on 16 vCPUs, summing to 74 min.", "The learned potential PET-OMat, finite-difference Hessian to precondition DFT's relaxation (80 atoms): 13 s on 4 vCPUs (AMD EPYC).", "VASP, LAK relaxation (80 atoms, 2×2×2 k-mesh, spin-polarised, 4 steps): 69 min on 16 vCPUs (Intel Xeon).", "VASP, LAK single point with band energies (80 atoms, 3×3×3 k-mesh, bands at 52 k-points, spin-polarised): 3.3 h on 16 vCPUs (AMD EPYC).", "Together these used 101 vCPU-hours."]}}